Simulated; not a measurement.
{"formula": "Li4Ta3NbO12", "space_group": "R3", "property": "point defect", "of": {"defect": "F on O's site", "site": ["O", "9b", 0.0459, 0.7025, 0.3567]}, "method": {"name": "r²SCAN supercell at one k-point, searched from several starting structures in PBEsol, relaxed in VASP, given its energies by single points in our DFT code, corrected for its size, and set against HSE06's band edges", "program": "VASP 6.6.1 for the supercells' structures, with our DFT code for their energies, our DFT code for the band edges and the permittivity, and pydefect 0.10.1 for the correction", "known_error": "Twenty donors' levels were 0.15 eV from measured ones on average, but the seven deeper than 0.1 eV were 0.4 off and the worst 1.4; formation energies were 0.5 eV off for Schottky and Frenkel pairs, nearly all in halides, and a like calculation of neutral oxygen vacancies was 0.8 eV off. All those tests but the oxygen vacancies' had VASP's energies for the supercells, and not our DFT code's. The cells weren't relaxed again in our DFT code, which would usually change the energies only slightly."}, "notes": ["Only the nearest neighbours are listed, so longer bonds may be left out. In such a compound of Nb and Ta, HSE06's gap may be too wide as well as too narrow, and the levels' depths err with it. The edges' error also passes into the formation energies of charged states, and of those with a shallow or localised carrier.", "The remaining notes are on the crystal's structure and ground state.", "In a wide-gap oxide of Ti, V, Nb, Ta, Mo or W, the gap in r²SCAN is typically 0 to 15% below the measured edge of absorption, by our tests."], "caution": "Some of these results are doubtful; see the notes after them.", "values": {"host_band_gap_eV": 5.18, "stable_charges": [1], "further_charges_may_be_stable": true, "transition_levels": [], "formation_energy_with_fermi_level_at_valence_band_top_eV": {"+1": -3.47}, "formation_energy_with_fermi_level_in_mid_gap_eV": -0.88, "growth_for_these_energies": {"favours_the_defect": "most", "chemical_potentials_from_elements_at_0_K_eV": {"F": -4.33, "O": -3.55}, "in_equilibrium_with": ["solid LiTaO₃ from the Materials Project", "solid LiF from the Materials Project", "solid LiNb₃O₈ from the Materials Project", "solid LiNbO₂ from the Materials Project"]}}, "structure": {"cell": {"a": 5.136, "c": 27.638}, "sites": [["Li", "3a", 0, 0, 0], ["Li", "3a", 0, 0, 0.2489], ["Li", "3a", 0, 0, 0.4987], ["Li", "3a", 0, 0, 0.7482], ["Ta", "3a", 0, 0, 0.1405], ["Ta", "3a", 0, 0, 0.3905], ["Ta", "3a", 0, 0, 0.8904], ["Nb", "3a", 0, 0, 0.6402], ["O", "9b", 0.0459, 0.7025, 0.3567], ["O", "9b", 0.0469, 0.3439, 0.1067], ["O", "9b", 0.0469, 0.3436, 0.6066], ["O", "9b", 0.0471, 0.703, 0.8567]], "relaxed_in": "r²SCAN", "starting_structure": "an ordered model of a disordered alloy, made by putting other elements into a structure from the Materials Project or the Crystallography Open Database and relaxing it with the learned potential PET-OMat"}, "ground_state": {"method": "r²SCAN", "program": "our DFT code", "energy_above_hull_meV_per_atom": 1, "magnetic_order": "none"}, "notes_on_the_results": {"notes": ["Charges from +1 to −1 were calculated, in a supercell of 80 atoms whose images lie 10.3 Å apart. There, at one mean-value k-point, away from Γ, VASP relaxed ten defect structures with PBEsol, and then, with r²SCAN, the best at each charge that the defect held. A relaxation stops, often at its first step in the second functional, once it is predicted to gain under 4 meV more in the first or 8 meV in the second, and that gain is counted. One that runs out of steps may have up to 50 meV left. The size correction (after Kumagai and Oba) uses a static permittivity of 32 to 41 by axis. Of three sites it is on the one that is lowest at a charge of +1, by 0.00 and 0.06 eV in PBEsol. Its other charges were started only there, and on another site its levels may differ. Of the four sites that O has, only three were calculated.", "Aligned by the mean electrostatic potential, HSE06's valence-band top lies 0.73 eV below r²SCAN's, and its conduction-band bottom 0.34 eV above r²SCAN's, whose gap is 4.12 eV with the supercell's settings. These values leave out spin–orbit coupling, which narrows the ground state's gap by 0.08 eV. Unless it is said below, a deep level stays put while those edges move, so its depth changes by that edge's shift.", "The formation energies and levels are from single points in our DFT code with r²SCAN, at the same k-point, on the structures that VASP relaxed: the perfect cell's and the defect's at a charge of +1, and also as the trapped electron distorts it. The elements' energies are our DFT code's too, as the chemical potentials are. The structures, the spins, the orbitals that decide which states count and the relaxation that follows a capture are VASP's. So are r²SCAN's own gap and band edges above, and the energy by which the perfect crystal traps a carrier, which therefore compares only roughly with the energies here.", "It isn't known whether the defect can turn negative.", "At a charge of +1, it has 2 Li at 2.04 to 2.39 Å, 1 Ta at 2.09 Å and 1 Nb at 2.28 Å, where O had 1 Ta at 1.90 Å, 2 Li at 2.03 to 2.25 Å and 1 Nb at 2.09 Å. At a charge of 0 the defect has the localised electron. 72% of its orbital is on one Nb. The Nb's 6 bonds to O, of 1.92 to 2.12 Å, lengthen by between 0.01 and 0.12 Å.", "These energies put the crystal 1 meV per atom above its competing phases of other formulas, which is within the functional's error, so it is taken as level with them, which narrows the chemical potentials' range or fixes them.", "The following capture's numbers are only for information, and aren't settled, since the energy of one of its two charges isn't. At a charge of 0 the defect can capture a hole from the valence-band top, which frees 4.58 eV. The atoms then move, by 1.6 amu^½ Å in mass-weighted distance, and give 0.81 eV to phonons, so the emission peaks at 3.77 eV. Of that relaxation, 0.32 eV is the correction for the cell's size, mostly for the ions' polarisation beyond it. The motion and its forces are only those within the cell. By the forces that set off that motion, the phonons' mean energy is 90 meV, and so the Huang–Rhys factor is 9.1. That makes the band 0.63 eV wide at half its height in the cold, and 0.66 eV at 300 K. The two states' parabolas cross 4.4 eV up, which is the classical barrier to capture without light. Any error in HSE06's gap passes into these energies.", "An electron traps itself beside it by 0.73 eV, and in the perfect crystal by 0.65 eV, both by VASP, so the defect hardly binds it, and the energy and levels at a charge of 0 aren't counted.", "These numbers aren't settled, and are only for information. With the Fermi level at the valence-band top, the formation energy came out at 1.11 eV at a charge of 0. A localised carrier's energy is from an orbital of the distorted cell without it, and moves with its band edge from r²SCAN to HSE06. Counted from the valence-band top, the runs put the level (+1/0) at 4.58 eV.", "F₂ and O₂ are taken as no richer than at 1000 K and 1 bar, and all else is at 0 K. With the Fermi level less than 3.47 eV above the valence-band top its energy is below zero, so it would form until it had pushed the Fermi level back."]}, "run_times": {"this_property": ["Our DFT code, r²SCAN single point, 4 runs: from 9 s (20 atoms, 49 k-points) to 50 s (80 atoms, 1 k-point, charged cell) on 4 vCPUs, summing to 1.8 min.", "Our DFT code, HSE06 single point with band energies (20 atoms, 32 k-points, bands at 4 k-points): 54 s on 16 vCPUs (AMD EPYC).", "Our DFT code, r²SCAN single point with band energies, 2 runs (20 atoms, 108 k-points): 15 s (bands at 4 k-points) and 31 s (bands at 14 k-points) on 4 vCPUs.", "Our DFT code, r²SCAN DFPT Γ-point phonons, permittivity and Born charges with their ground state (20 atoms, 49 k-points, 49-point k-mesh for the density and further k-points of its own for the field's response): 32 s on 16 vCPUs (AMD EPYC).", "pydefect, finite-size charge corrections, 14 runs: 2 to 3 s each on 4 vCPUs, summing to 30 s.", "Its runs, timed or not, include those on the perfect crystal, and any on an element, but not those behind its hull of competing phases."]}}